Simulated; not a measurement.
{"formula": "Li2CrVO4", "space_group": "C2/m", "property": "relaxed structure and formation energy", "method": {"name": "r²SCAN+U (U = 1 eV on Cr and 1 eV on V)", "program": "dft", "known_error": "On oxides and halides with a U in our tests, it missed measured formation enthalpies by 0.03 eV per atom and volumes by 1% on average. Its competing phases and elements may have used any of our builds. Put on one zero, their energies agreed within 0.13 meV per atom in nine of ten, but about one magnetic run in fifty ended in another state."}, "notes": ["A learned potential took the relaxation's first steps, and DFT finished it. No distortion of lower symmetry was looked for, except any that an order of spins or orbitals brings, so the crystal may be unstable against one.", "The hull is built from a list of measured and predicted phases of these elements, in the same method. Most of those were relaxed by a learned potential and then loosely by DFT, which in a few left the potential's cell as it was.", "The energies of the metals with a U, and of O₂, F₂ and Cl₂, each have a shift that is fitted to measured formation enthalpies.", "A label such as O1 counts that element's sites, in the structure's order.", "The formation energy is relative to bcc Li, Cr's fitted energy, V's fitted energy and O₂'s fitted energy.", "The relaxed crystal is itself among the listed phases, one from the Materials Project.", "In our tests on oxides, the gap in r²SCAN with a U missed measured ones by 0.5 eV on average, and was about as often too wide as too narrow.", "r²SCAN+U can choose the wrong magnetic order, or give one to a crystal that really has none."], "caution": "Some of these results are doubtful; see the notes after them.", "structure": {"cell": {"a": 9.76, "b": 2.914, "c": 5.042, "beta": 99.41}, "sites": [["Li", "4i", 0.2511, 0, 0.7587], ["Cr", "2a", 0, 0, 0], ["V", "2d", 0, 0.5, 0.5], ["O", "4i", 0.1142, 0, 0.3703], ["O", "4i", 0.3852, 0, 0.1223]], "relaxed_in": "r²SCAN+U (U = 1 eV on Cr and 1 eV on V)", "before_relaxation": {"source": "a calculated one from the Materials Project", "space_group": "C2/m", "cell": {"a": 9.919, "b": 2.968, "c": 5.144, "beta": 99.33}, "sites": [["Li", "4i", 0.2511, 0, 0.7574], ["Cr", "2a", 0, 0, 0], ["V", "2d", 0, 0.5, 0.5], ["O", "4i", 0.1137, 0, 0.3689], ["O", "4i", 0.3856, 0, 0.1239]]}}, "values": {"formation_energy_eV_per_atom": -2.443, "energy_above_hull_meV_per_atom": 2, "band_gap_eV": 1.15, "gap_is_direct": false, "least_direct_gap_eV": 1.49, "density_g_per_cm3": 4.24, "volume_Å3_per_atom": 8.84, "magnetic_order": "ferrimagnetic", "kind_of_order_is_decided_in_this_method": false, "net_moment_μB_per_formula_unit": 1.0, "dimensions_of_bonding": 3, "is_polar": false, "nearest_neighbours_Å": {"Cr–O": 2.0, "V–O": 2.01, "Li–O": 2.07}, "neighbours": {"Li": "6 O at 2.07 to 2.18 Å [LiO₆ octahedron, angles 86 to 95°]", "Cr": "6 O (4 at 2.00 and 2 at 2.01 Å) [CrO₆ octahedron, angles 86 to 94°]", "V": "6 O (4 at 2.01 and 2 at 2.05 Å) [VO₆ octahedron, angles 87 to 93°]", "O1": "2 V at 2.01 Å, 1 Cr at 2.01 Å and 3 Li (2 at 2.13 and 1 at 2.18 Å)", "O2": "2 Cr at 2.00 Å, 1 V at 2.05 Å and 3 Li (1 at 2.07 and 2 at 2.12 Å)"}, "shortest_distances_of_other_pairs_Å": {"Li–Li": 2.84, "Li–Cr": 2.91, "Cr–V": 2.91, "Cr–Cr": 2.91, "V–V": 2.91, "Li–V": 2.94}, "lowest_mixture_of_other_formulas": [{"formula": "LiCrO2", "space_group": "R-3m", "share_of_atoms": 0.5, "formation_energy_eV_per_atom": -2.41, "structure_is_from": "the Materials Project"}, {"formula": "LiVO2", "space_group": "R-3m", "share_of_atoms": 0.5, "formation_energy_eV_per_atom": -2.481, "structure_is_from": "the Materials Project"}], "energy_above_that_mixture_meV_per_atom": 2}, "notes_on_the_results": {"notes": ["Through its 6 O, Li shares edges with 6 Li, 3 Cr and 3 V, and corners with 3 Cr and 3 V. Through its 6 O, Cr shares edges with 6 Li, 2 Cr and 4 V, and corners with 6 Li. Through its 6 O, V shares edges with 6 Li, 4 Cr and 2 V, and corners with 6 Li.", "Another structure of this formula, one from the Materials Project in space group P-1, is level with the crystal, and has nearly the same volume.", "The magnetic order is undecided, since the lowest states are too close to rank with confidence.", "Occupations of the d shells' natural orbitals, out of 1 for each spin, with U = 1 eV on Cr and 1 eV on V: Cr, majority 0.99 × 2, 0.98, 0.31 × 2 and minority 0.25, 0.24, 0.11 × 2, 0.10; V, majority 0.98, 0.95, 0.27, 0.25, 0.17 and minority 0.23, 0.22, 0.11, 0.09 × 2.", "The electrons with a U may settle in several states, and this is the lowest that a search found in this cell.", "The band gap is indirect, from a point near k = (0.15, 0.46, 0) to the zone-boundary point k = (1, 0, 0). Both edges of the gap belong to the minority spin. The least direct gap within one spin lies at a point near k = (0.1, 0.21, 0.41). Here k is in the reciprocal axes of the conventional cell."]}, "run_times": {"relaxation_and_ground_state": ["r²SCAN+U single point, 14 runs: from 4 s (8 atoms, 128 k-points, light settings) to 27 s (16 atoms, 64 k-points, spin-polarised, light settings) on 4 vCPUs, summing to 2.5 min.", "r²SCAN+U single point, 7 runs (spin-polarised): from 6 s to 21 s (both of those: 32 atoms, 32 k-points, light settings) on 16 vCPUs, summing to 86 s.", "r²SCAN+U search for the lowest filling of the orbitals, 2 runs (8 atoms, 36 k-points, spin-polarised, light settings): 6 to 28 s each on 4 vCPUs (Intel Xeon).", "r²SCAN+U relaxation, 5 runs (spin-polarised): from 12 s (8 atoms, 128 k-points, 7 steps) to 35 s (16 atoms, 81 k-points, 6 steps) on 16 vCPUs, summing to 1.8 min.", "r²SCAN+U single point with band energies, 2 runs (8 atoms, 640 k-points, spin-polarised): 9 s (bands at 31 k-points) and 16 s (bands at 215 k-points) on 16 vCPUs (Intel Xeon).", "Together these used 70 vCPU-minutes."]}}